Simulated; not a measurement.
{"formula": "HgH2SCl2", "space_group": "Cmc2_1", "property": "orbital make-up of the electronic states", "method": {"name": "r²SCAN+rVV10, with Löwdin's projections of the states", "program": "our DFT code", "known_error": "In our tests on 61 crystals, our DFT code and VASP agreed within 0.05 eV on a centre and 1 point on a share nine times in ten, but another choice of orbitals often changes a share by 10 to 60% of itself, and typically moves a centre by 0.1 eV, or by 0.3 for an early metal's d and 0.7 for a metal's p."}, "notes": ["Our DFT code projects the states on free atoms' orbitals, made orthogonal by Löwdin's method, and our own script averages over energy, so counts and shares are approximate.", "A shell's centre is the mean energy of the middle 80% of its filled states, over all its element's atoms, and its marks are the means around their 10% and 90% points. Its count includes its share of the bonds, so a formally empty shell has one too.", "Energies are from the valence-band top, and states are counted down to −12 eV, or −17 for Hg 5d, S 3p and Cl 3p. A shell may have gaps between its marks, so its centre is a mean and needn't be a level. Weight in a distant band can pull a mark far out, and the centre too.", "The shares of the highest filled and the lowest empty state are means over any states that are degenerate with them. Those within 0.3 eV can differ, since a flatter band nearby can outweigh that state.", "These states are calculated without spin–orbit coupling, which would split Hg 5d.", "The remaining notes are on the crystal's structure and ground state.", "The gap in r²SCAN+rVV10 is typically 20 to 30% too narrow, by our tests."], "caution": "Some of these results are doubtful; see the notes after them.", "values": {"filled_shells": {"Hg 5d": {"electrons_per_atom": 10.0, "centre_eV": -5.3, "lower_mark_eV": -6.0, "upper_mark_eV": -3.6}, "H 1s": {"electrons_per_atom": 0.6, "centre_eV": -5.26, "lower_mark_eV": -6.1, "upper_mark_eV": -3.2}, "S 3p": {"electrons_per_atom": 4.4, "centre_eV": -3.59, "lower_mark_eV": null, "upper_mark_eV": -0.7}, "Cl 3p": {"electrons_per_atom": 5.6, "centre_eV": -1.22, "lower_mark_eV": -3.8, "upper_mark_eV": -0.2}}, "shares_within_0.3_eV_of_the_valence_band_top_percent": {"Cl 3p": 88, "Hg 5d": 8, "S 3p": 3, "the rest": 1}, "shares_within_0.3_eV_of_the_conduction_band_bottom_percent": {"Cl 3p": 20, "S 3p": 13, "H 1s": 3, "Hg 5d": 1, "the rest": 62}, "shares_of_the_highest_filled_state_percent": {"Cl 3p": 90, "Hg 5d": 9, "the rest": 1}, "shares_of_the_lowest_empty_state_percent": {"Cl 3p": 18, "S 3p": 13, "H 1s": 5, "Hg 5d": 1, "the rest": 63}}, "structure": {"cell": {"a": 10.052, "b": 7.143, "c": 6.286}, "sites": [["Hg", "4a", 0, 0.1508, 0], ["H", "8b", 0.098, 0.298, 0.4187], ["S", "4a", 0, 0.3801, 0.3014], ["Cl", "8b", 0.171, 0.1133, 0.7004]], "relaxed_in": "r²SCAN+rVV10", "starting_structure": "a calculated one from the Alexandria database"}, "ground_state": {"method": "r²SCAN+rVV10", "program": "our DFT code", "energy_above_hull_meV_per_atom": 28, "magnetic_order": "none"}, "notes_on_the_results": {"notes": ["Part of S 3p lies far down, among the s bands, which pull its lower mark down to −6.0 eV, so that isn't given as a value.", "The rest of the states lies in shells that aren't named, such as most elements' outer s, or in no orbital, as between the atoms. At the conduction-band bottom it is so large that the named shells are a poor description. Most metals' empty p shells aren't projected on, so their neighbours' counts and shares take in part of that weight."]}, "run_times": {"this_property": ["Our DFT code, r²SCAN+rVV10 single point with density of states (12 atoms, 100 k-points, 900-point k-mesh for the density of states): 31 s on 16 vCPUs (Intel Xeon)."]}}